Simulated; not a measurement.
{"formula": "SrPd3Sb", "space_group": "Imma", "property": "optical response and colour of a metal", "method": {"name": "r²SCAN", "program": "dft", "known_error": "In our tests on 21 metals, its reflectance near 633 nm missed the measured one by 4 percentage points in the median, but by 19 to 28 in copper, TiN and AuAl₂, and in an earlier test by 38 in VN."}, "notes": ["The spectrum is that of independent particles, without local fields or spin–orbit coupling. The free electrons' damping isn't calculated, but taken as 0.1 eV. The transitions between bands are smeared by 0.1 eV, and their lifetimes, which would smooth peaks and dips, are left out.", "A reflectance is a flat surface's at normal incidence, and the colour is that of its mirror reflection in daylight. They and ε are means over polarisations. The film is free-standing and has that mean ε, and the sunlight is AM1.5G. The sphere is far smaller than the wavelength, and a value for a range is a mean over photon energy.", "The lowest plasmon is taken as the first energy at which ε₁ rises through zero with an ε₂ under 2, or under 5 if that zero is sharp."], "caution": "The crystal's structure or ground state is in some doubt; see the notes after the results.", "values": {"unscreened_plasma_energy_of_free_electrons_eV": 3.44, "least_unscreened_plasma_energy_over_polarisations_eV": 2.98, "polarisation_of_plasmon_and_onset": "along a", "lowest_plasmon_eV": null, "interband_onset_eV": null, "reflectance_percent": {"450 nm": 49, "550 nm": 50, "633 nm": 51, "650 nm": 52}, "permittivity_at_633_nm": {"ε1": -1.2, "ε2": 16}, "interband_ε2": {"0.5 eV": 32, "0.75 eV": 21, "1 eV": 14, "1.25 eV": 20, "1.5 eV": 24, "2 eV": 15, "3 eV": 10, "5 eV": 4.4}, "plasmonic_quality_−ε1/ε2_at_633_nm": 0.08, "colour_CIELAB": {"L*": 76, "a*": 2, "b*": 1, "C*": 2}, "sunlight_absorbed_by_an_opaque_piece_percent": 47, "daylight_through_a_10_nm_film_percent": 31, "width_of_hyperbolic_range_eV": 0.0, "absorption_of_a_small_sphere_in_water_um2_per_um3": {"400 to 700 nm": 19, "700 to 1350 nm": 7.2}, "mean_interband_ε2_from_800_to_2500_nm": 21}, "structure": {"cell": {"a": 5.601, "b": 9.198, "c": 8.811}, "sites": [["Sr", "4e", 0, 0.25, 0.468], ["Pd", "4e", 0, 0.25, 0.8495], ["Pd", "8g", 0.25, 0.5082, 0.25], ["Sb", "4a", 0, 0, 0]], "relaxed_in": "r²SCAN", "starting_structure": "a calculated one from the Alexandria database"}, "ground_state": {"method": "r²SCAN", "program": "dft", "energy_above_hull_meV_per_atom": 54, "magnetic_order": "none"}, "notes_on_the_results": {"notes": ["The free electrons' plasma energy is 3.44 eV (3.7 along a, 3.6 along b and 3.0 along c). The plasmon is given for light polarised along a, where the crystal conducts best. That polarisation's ε₁ first rises through zero at 1.03 eV, but with an ε₂ of 11 that is too damped to count as a plasmon. That polarisation has no plasmon up to 24 eV.", "Up to 8 eV, the mean ε₂ of the transitions between bands has a local peak of 24 at 1.5 eV. For light polarised along a, the ε₂ of the transitions between bands is already over 1 at 0.3 eV, the lowest energy that is looked at, so no onset is given.", "At 633 nm, by axis, ε is 2.3 + 12i along a, 4.3 + 16i along b and −10 + 19i along c. Depending on the polarisation, it reflects 43% along a, 46% along b and 65% along c, a contrast of 22 points.", "The absorption of a small sphere of it in water has no strong, clear peak between 0.5 and 5 eV, but rises to 76 μm² per μm³ by 5 eV. The sphere's plasmon needs ε₁ near −3.5 and a small ε₂.", "From 4.33 eV to 8 eV, the highest that is looked at, ε₁ is negative for one polarisation and positive for another, and that is the widest of several such stretches. But to count as hyperbolic it has to be larger in size than ε₂ in both, and no such range is 0.05 eV wide. Within that stretch it comes nearest at 5.35 eV, where ε is 0.11 + 3.9i along a, 0.74 + 3.1i along b and −1.0 + 4.3i along c.", "The remaining notes are on the crystal's structure and ground state.", "Another structure of this formula, one built by analogy with a form of SrPd₃P, in space group I4_1md, lies 51 meV per atom below the crystal."]}, "run_times": {"this_property": ["r²SCAN single point with independent-particle optics (10 atoms, 288 k-points, 144-point k-mesh for the optics, 184 bands, k·p interpolation between the k-points): 3.8 min on 4 vCPUs (Intel Xeon)."]}}